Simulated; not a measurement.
{"formula": "GaAlAs2", "space_group": "P-4m2", "property": "a dopant's or impurity's charge states, levels and formation energy", "of": {"defect": "interstitial Cr"}, "series": ["Guests between the atoms in GaAlAs2 (P-4m2)", "Cr between the atoms in different crystals"], "results": {"r²SCAN": {"method": {"name": "r²SCAN supercell at one k-point, searched from several starting structures in PBEsol, corrected for its size, and set against HSE06's band edges, with the energies of the states that are stable or nearly so from a larger supercell of 96 atoms at four k-points", "program": "VASP 6.6.1 for the supercells and the alignment of the band edges, and our DFT code for the host's permittivities, gap in HSE06 and competing phases, with our own scripts for the search, the relaxations and the size correction", "known_error": "As it's run here, against 10 measured levels of interstitials (all in Si or Ge), this method was 0.08 eV off on average, or 7% of the gap (18% at worst), where guessing mid-gap is 27% off. Any that it didn't find in the gap (2) count as at its edge. That passed our mark. The tests of the method as it's run here weren't blind: the calculation, and our rules for which values count, were refined after results on those cases had been seen, though nothing was fitted to them. Formation energies were checked only for 8 interstitial 3d metals in Si, and were 0.43 eV (16%) from measured ones on average, and mostly too low.", "formation_energies": "They are VASP's, all raised by 0.03 eV, which is our DFT code's difference from it on single points at a charge of +1, each with its own elements. That is because VASP's PAW files here are lighter."}, "values": {"host_band_gap_in_HSE06_eV": 1.85, "stable_charges": [1, 0], "transition_levels": [{"charges": "+1/0", "above_valence_band_eV": 1.81, "below_conduction_band_eV": 0.03}], "formation_energy_with_fermi_level_at_valence_band_top_eV": {"+3": 1.57, "+2": 1.0, "+1": 0.97, "0": 2.79, "-1": 5.22}, "formation_energy_with_fermi_level_in_mid_gap_eV": 1.9, "growth_for_these_energies": {"favours_the_defect": "most", "chemical_potentials_from_elements_at_0_K_eV": {"Cr": -0.07}, "in_equilibrium_with": ["solid CrGa (structure by analogy)", "solid CrAs from the Materials Project", "solid GaAs from the Materials Project"]}, "unpaired_electrons": {"+1": 5, "0": 4}}, "bader_charges": {"method": "Bader's partition of r²SCAN's density in our DFT code, on VASP's structures and spins, in units of e. They are usually much smaller than formal charges.", "by_the_cell's_charge": {"+1": {"guest": 0.75, "nearest_neighbours": [{"element": "Ga", "count": 4, "mean_charge": 0.74, "in_the_perfect_crystal": 0.78}, {"element": "Al", "count": 2, "mean_charge": 2.09, "in_the_perfect_crystal": 2.11}, {"element": "As", "count": 4, "mean_charge": -1.47, "in_the_perfect_crystal": -1.45}]}, "0": {"guest": 0.71, "nearest_neighbours": [{"element": "Ga", "count": 3, "mean_charge": 0.66, "in_the_perfect_crystal": 0.78}, {"element": "Al", "count": 2, "mean_charge": 2.1, "in_the_perfect_crystal": 2.11}, {"element": "As", "count": 4, "mean_charge": -1.52, "in_the_perfect_crystal": -1.45}]}}}, "second_code": {"method": "Our DFT code repeated the stable states in r²SCAN as single points on VASP's structures and spins, with its own PAW files and its own energies of the elements. It then searched each for a lower electronic state, with the spin free and the atoms held. The structures, the band edges, any change in a larger supercell and any hydrogen-like estimate are taken from the first calculation, so those aren't checked.", "levels_above_valence_band": {"(+1/0)": {"VASP_eV": 1.81, "dft_eV": 1.82, "difference_as_percent_of_the_gap": 0.4}}, "formation_energy_from_the_elements_in_mid_gap": {"VASP_eV": 1.79, "dft_eV": 1.82, "difference_as_percent": 1.9}, "search_by_charge": {"+1": "It found no state more than 0.05 eV lower.", "0": "It found no state more than 0.05 eV lower."}}}, "HSE06": {"method": {"name": "HSE06 supercell at one k-point, with the atoms relaxed from where r²SCAN left them after a search in PBEsol, and corrected for its size, with r²SCAN's changes of energy in a larger supercell of 96 atoms at four k-points", "program": "Our DFT code, after the semilocal runs in VASP 6.6.1, with our own scripts for the search, the relaxations and the size correction", "known_error": "As it's run here, against 9 measured levels of interstitials (all in Si or Ge), this method was 0.13 eV off on average, or 12% of the gap (28% at worst), where guessing mid-gap is 26% off. Any that it didn't find in the gap (2) count as at its edge. That missed our pass mark, since it lacked over a fifth of the levels. It gave no value for 1 more. The tests of the method as it's run here weren't blind: the calculation, and our rules for which values count, were refined after results on those cases had been seen, though nothing was fitted to them."}, "values": {"host_band_gap_eV": 1.85, "stable_charges": [1, 0], "further_charges_may_be_stable": true, "transition_levels": [{"charges": "+1/0", "above_valence_band_eV": null, "below_conduction_band_eV": null}]}}, "DD-RSH-CAM": {"method": {"name": "DD-RSH-CAM supercell at one k-point, with the atoms relaxed from where r²SCAN left them after a search in PBEsol, and also from where the other hybrid did, and corrected for its size, with r²SCAN's changes of energy in a larger supercell of 96 atoms at four k-points", "program": "Our DFT code, after the semilocal runs in VASP 6.6.1, with our own scripts for the search, the relaxations and the size correction", "known_error": "As it's run here, against 9 measured levels of interstitials (all in Si or Ge), this method was 0.23 eV off on average, or 20% of the gap (54% at worst), and mostly too high, where guessing mid-gap is 26% off. Any that it didn't find in the gap (2) count as at its edge. That missed our pass mark, since it lacked over a fifth of the levels. It gave no value for 1 more. The tests of the method as it's run here weren't blind: the calculation, and our rules for which values count, were refined after results on those cases had been seen, though nothing was fitted to them."}, "values": {"host_band_gap_eV": 2.01, "stable_charges": [1, 0], "further_charges_may_be_stable": true, "transition_levels": [{"charges": "+1/0", "above_valence_band_eV": null, "below_conduction_band_eV": null}]}}}, "agreement": "The functionals r²SCAN, HSE06 and DD-RSH-CAM agree that this defect can turn positive (a donor level), and that it is stable at a charge of +1 and 0. A level counts here however deep it is, and needn't dope the crystal. Further charges may be stable in HSE06 and DD-RSH-CAM. No level has a value in two of them. Levels that aren't settled in HSE06 and DD-RSH-CAM are left out of this comparison, and may differ more. These results aren't independent: the hybrids start from r²SCAN's structures and spins, or from each other's, and try no other charge, and r²SCAN takes HSE06's band edges.", "formation_energy_from_the_elements_in_mid_gap": {"about": "The guest comes from its element at 0 K, and any atom that it replaces returns to its own, so no compound limits their chemical potentials. The Fermi level is in the middle of HSE06's gap, and each method has its own lowest charge there. The elements have r²SCAN's structures and magnetic orders in each method, but for weak moments and moves worth under 0.05 eV, and any change that r²SCAN found in a larger supercell is added in each. Unless it's noted otherwise, the r²SCAN and rev-vdW-DF2 values are VASP's, shifted by our DFT code's difference from it on single points in r²SCAN. The HSE06 value comes from the same code and supercells as its levels, with no dispersion forces. The rev-vdW-DF2 value comes from single points in VASP on r²SCAN's structures and spins, at each charge within 0.5 eV of the lowest in r²SCAN. HSE06's and rev-vdW-DF2's formation energies haven't been checked against measurements.", "r²SCAN": {"program": "VASP, shifted towards our DFT code", "charge": 1, "energy_eV": 1.82}, "HSE06": {"no_value": "It isn't settled in this method."}, "rev-vdW-DF2": {"program": "VASP, shifted towards our DFT code", "charge": 1, "energy_eV": 2.3}, "agreement": {"on_the_sign": "they agree", "spread_eV": 0.48, "spread_as_percent_of_the_mean_size": 23}}, "explaining_quantities": {"about": "These are for the first supercell, and the charges that came out stable, except those whose energy is only an estimate. Each functional relaxes from the last one's structure, and stops once it's predicted to gain under 8 meV more (16 in r²SCAN, after its first step), so distances may be a few hundredths of an Å off its own minimum, or still the last one's. One k-point can split bonds that should be equal, by as much as 6% for a soft centre in a narrow gap, and so a splitting of that size doesn't show a real distortion. A guest's move off its site may be false too. Orbitals are Kohn–Sham ones at the supercell's one k-point, which misses the band edges, and count from that functional's own valence-band top with no correction for the cell's charge, so they aren't transition levels. The nearest atoms needn't all be bonded.", "host_band_edges_on_r²SCAN's_structure_with_the_mean_potentials_aligned": {"r²SCAN": {"valence_band_top_eV": 0.0, "conduction_band_bottom_eV": 1.45}, "HSE06": {"valence_band_top_eV": -0.2, "conduction_band_bottom_eV": 1.65}}, "host_static_permittivity_in_r²SCAN_principal_values": [11.8, 11.8, 11.8], "r²SCAN": {"moments_and_shares": "within VASP's atomic spheres", "by_charge": {"+1": {"no_atom_moved_in_this_functional": true, "nearest_atoms_Å": {"As": [2.54, 2.54, 2.54, 2.55], "Ga": [2.86, 2.87, 2.89, 2.9], "Al": [2.89, 2.9]}, "largest_move_of_a_host_atom_Å": 0.1, "the_cell's_moment_μB": 5, "moment_on_the_guest_μB": 3.55, "highest_filled_orbital": {"eV": 0.27, "percent_on_the_guest": 50}, "lowest_empty_orbital": {"eV": 1.89, "percent_on_the_guest": 16}}, "0": {"nearest_atoms_Å": {"Ga": [2.5, 2.92, 2.95], "As": [2.5, 2.54, 2.62, 2.65], "Al": [2.93, 2.94]}, "largest_move_of_a_host_atom_Å": 0.28, "the_cell's_moment_μB": 4, "moment_on_the_guest_μB": 3.34, "highest_filled_orbital": {"eV": 1.42, "percent_on_the_guest": 23}, "lowest_empty_orbital": {"eV": 1.98, "percent_on_the_guest": 11}}}}, "HSE06": {"moments_and_shares": "Hirshfeld's and Voronoi's, in our DFT code", "by_charge": {"+1": {"is_settled": false, "nearest_atoms_Å": {"As": [2.54, 2.55, 2.55, 2.56], "Ga": [2.88, 2.89, 2.9, 2.9], "Al": [2.9, 2.9]}, "largest_move_of_a_host_atom_Å": 0.1, "the_cell's_moment_μB": 5, "moment_on_the_guest_μB": 3.98, "highest_filled_orbital": {"eV": 0.11, "percent_on_the_guest": 24}, "lowest_empty_orbital": {"eV": 2.3, "percent_on_the_guest": 6}}}}, "DD-RSH-CAM": {"moments_and_shares": "Hirshfeld's and Voronoi's, in our DFT code", "by_charge": {"+1": {"is_settled": false, "nearest_atoms_Å": {"As": [2.55, 2.56, 2.56, 2.57], "Ga": [2.89, 2.89, 2.9, 2.91], "Al": [2.9, 2.9]}, "largest_move_of_a_host_atom_Å": 0.11, "the_cell's_moment_μB": 5, "moment_on_the_guest_μB": 4.12, "highest_filled_orbital": {"eV": 0.0, "percent_on_the_guest": 14}, "lowest_empty_orbital": {"eV": 2.4, "percent_on_the_guest": 4}}}}}, "structure": {"host": {"relaxed_in": "r²SCAN", "relaxed_by": "our DFT code", "cell": {"a": 4.014, "c": 5.669}, "sites": [["Ga", "1a", 0, 0, 0], ["Al", "1c", 0.5, 0.5, 0.5], ["As", "2g", 0, 0.5, 0.2507]], "starting_structure": "an ordered model of a disordered alloy, made by putting other elements into a structure from the Materials Project or the Crystallography Open Database and relaxing it with the learned potential PET-OMat"}, "defect_in_r²SCAN": {"supercell_vectors_Å": [[-4.014, -8.028, -5.669], [4.014, -8.028, 5.669], [-8.028, 4.014, 5.669]], "the_16_nearest_atoms_from_the_guest_by_charge_Å": {"+1": [["As", -2.05, 0.0, 1.49], ["As", 0.02, -2.06, -1.48], ["As", 0.02, 2.06, -1.48], ["As", 2.08, -0.01, 1.47], ["Ga", -2.01, 2.04, 0.01], ["Ga", -2.02, -2.05, 0.01], ["Ga", 2.06, 2.03, -0.01], ["Al", 0.02, 0.0, -2.89], ["Al", 0.02, 0.0, 2.9], ["Ga", 2.06, -2.05, 0.01], ["As", -3.99, 2.0, -1.42], ["As", -4.0, -2.01, -1.42], ["As", -2.0, -0.01, -4.25], ["As", -1.98, 4.02, 1.44], ["As", 2.01, 4.01, 1.42], ["As", -1.97, -4.02, 1.44]], "0": [["Ga", -1.69, 1.84, 0.07], ["As", -1.88, -0.37, 1.6], ["As", 0.37, 1.92, -1.63], ["As", 0.21, -2.18, -1.45], ["As", 2.22, -0.16, 1.44], ["Ga", -1.82, -2.28, 0.08], ["Al", 0.2, -0.22, 2.91], ["Al", 0.27, -0.15, -2.93], ["Ga", 2.28, 1.87, -0.05], ["Ga", 2.25, -2.19, 0.0], ["As", -3.71, 1.81, -1.39], ["As", -1.76, 3.85, 1.45], ["As", -3.77, -2.2, -1.4], ["As", -1.79, -0.2, -4.24], ["As", 0.25, 1.82, 4.25], ["As", 2.22, 3.85, 1.4]]}}}, "notes": {"on all the methods": ["Charges from +4 to −2 were calculated, in a supercell of 48 atoms whose images lie 10.6 Å apart. There, at one mean-value k-point, away from Γ, VASP relaxed 104 defect structures with PBEsol, and then, with r²SCAN, the best at each charge that the defect held. A relaxation stops, often at its first step in the second functional, once it is predicted to gain under 4 meV more in the first or 8 meV in the second (16 after its first step), and that gain is counted. One that runs out of steps may have up to 50 meV left. The size correction (after Kumagai and Oba) uses a static permittivity of 11.8. Of the structures in PBEsol, 36 began from random places, at charges of +2, +1 and 0. Where PBEsol left other forms near the best there, the lowest few were relaxed in r²SCAN too. Last, 13 in PBEsol began from the best structure of a nearby charge. That stage found no clearly lower state that is counted. Since the first supercell's size can decide between close structures, one more of them, at a charge of +2, was relaxed in r²SCAN in a larger one too. No clearly lower state came of that.", "Only its likeliest places and some random ones were calculated, so a lower one may have been missed.", "A guest that takes a host atom's site, and leaves that atom between the others, can count as this defect too, but the search often misses such forms. The values aren't compared with those of the two as separate defects, which may cost less.", "Only the nearest neighbours are listed, so longer bonds may be left out.", "Every value leaves out spin–orbit coupling, which in r²SCAN narrows the host's gap by 0.10 eV (7%).", "The host was relaxed with its symmetry kept. On a coarser k-mesh that both codes took, VASP's gap with the supercell's PAW files differs from our DFT code's in HSE06 by −0.003 eV (−0.2%), and in DD-RSH-CAM by −0.003 eV (−0.2%).", "DD-RSH-CAM's share of exact exchange comes from the electronic permittivity in r²SCAN, and wasn't made self-consistent. Fitted to the screening in the random-phase approximation on r²SCAN's bands, its inverse range is 1.20 Å⁻¹.", "The search can still miss a lower structure. In 91 settled defects of a random sample, twelve further random starting structures at each charge that they held lowered the least energy at some Fermi level by over 0.1 eV in 11, in r²SCAN's first supercell. The median of those falls was 0.4 eV (17% of the gap), and the largest 1.9 eV. Counting unstable charges too, 27 of 424 states fell by over 0.1 eV. This record's values include no such further random structures.", "To scale any error here, 0.1 eV is 5.4% of this crystal's gap in HSE06. The tests and other runs of ours that the methods' notes cite mostly used earlier builds of the programs."], "on r²SCAN": ["Aligned by the mean electrostatic potential, HSE06's valence-band top lies 0.20 eV below r²SCAN's, and its conduction-band bottom 0.19 eV above r²SCAN's, whose gap is 1.45 eV with the supercell's settings. Unless it is said below, a deep level stays put while those edges move, so its depth changes by that edge's shift.", "With r²SCAN, VASP also relaxed the states that are stable or nearly so in a larger supercell, of 96 atoms whose images lie 13.9 Å apart, and corrected them likewise. That changed their energies by +0.12 eV at +2, 0.00 eV at +1 and +0.04 eV at 0. In that cell they and the perfect crystal were last relaxed with four k-points in place of one, which by itself changed their energies by up to 0.10 eV. The results include those changes, while the structures are the first cell's. Any other charge takes the change of the nearest one that was repeated. Counting from the valence-band top, the first cell alone gave (+2/+1) at 0.10 eV; (+1/0) at 1.78 eV.", "At a charge of +1, with five unpaired electrons and 93% of the atoms' spin on one Cr, it has 4 As at 2.54 Å, 4 Ga at 2.86 to 2.90 Å and 2 Al at 2.90 Å. At a charge of 0, with four unpaired electrons and 93% of the atoms' spin on one Cr, it has 3 Ga at 2.50 to 2.95 Å, 4 As at 2.50 to 2.65 Å and 2 Al at 2.93 Å.", "These energies put the crystal 4 meV per atom above its competing phases of other formulas, which is within the functional's error, so it is taken as level with them, which narrows the chemical potentials' range or fixes them. From its element at 0 K, whatever else that would form, it costs 0.07 eV less.", "Where Cr has a partly filled d or f shell, its levels are less sure, since r²SCAN misplaces such a shell.", "With the Fermi level at the valence-band top, the formation energy is 2.56 eV at a charge of +4 and 7.78 eV at −2. By these runs those charges are never stable, and in a larger cell the defect may not keep them.", "At a charge of +3 and −1, where it isn't stable, the last carriers may be the band's own, which only so small a cell holds near the defect. The size correction reaches 1.7 eV in the first supercell, so the energy at a charge of +3 is less sure.", "The chemical potentials rest on energies at 0 K in r²SCAN, by our DFT code, of the elements, the host and any competing phases, each relaxed within its symmetry and searched for lower magnetic states in small cells. Those phases were picked from lists of known and predicted crystals by earlier calculations and learned potentials' estimates, so one may have been missed. Unmeasured cells that seem to be only the host with a little of the guest weren't counted."], "on HSE06": ["Our DFT code then relaxed the perfect cell and eight of the defect's structures in HSE06, on the same lattice. The perfect cell's atoms hardly moved. The valence-band top and the gap of 1.85 eV are HSE06's by our DFT code for the crystal's own cell, whose atoms were relaxed likewise, but on a k-mesh and with its symmetry kept. That hardly changed the gap.", "At each structure's end our DFT code searched for a lower electronic state, with the net spin free. The atoms were held in that search, so it can miss a state that is lower only once they have moved. For the states that count it found none more than 0.03 eV lower.", "With r²SCAN, VASP also relaxed the states that are stable or nearly so in a larger supercell, of 96 atoms whose images lie 13.9 Å apart, and corrected them likewise. That changed their energies by +0.12 eV at +2, 0.00 eV at +1 and +0.04 eV at 0. In that cell they and the perfect crystal were last relaxed with four k-points in place of one, which by itself changed their energies by up to 0.10 eV. HSE06 wasn't run in that cell, and its energies at those charges are given the same changes. Any other charge takes the change of the nearest one that was repeated.", "As the Fermi level rises through the gap, the defect's charge goes from +1 to 0. (+1/0) isn't settled: at a charge of 0, a further electron may well be held like the one before it, but this method can't show by how much. It isn't known whether the defect can turn negative.", "Counting from the valence-band top, the study from r²SCAN's energies, in the same gap, has (+1/0) at 1.81 eV.", "At a charge of +1, with five unpaired electrons and 80% of the atoms' spin on one Cr, it has 4 As at 2.55 Å, 4 Ga at 2.89 Å and 2 Al at 2.90 Å.", "The defect's own relaxation in HSE06 gained 0.01 eV at +4, 0.00 eV at +3, 0.02 eV at +2, 0.01 eV at +1, 0.01 eV at 0, 0.01 eV at −1 and 0.02 eV at −2.", "Where Cr has a partly filled d or f shell, its levels are less sure, since its starting structures and spins come from semilocal functionals, and a hybrid too can misplace such a shell.", "These further numbers aren't settled. By HSE06's own states, at +4, +3, +2, +1, 0, −1 and −2, (+1/0) lies 0.14 eV inside the conduction band."], "on DD-RSH-CAM": ["Our DFT code then relaxed the perfect cell and nine of the defect's structures in DD-RSH-CAM, on the same lattice. The perfect cell's atoms moved by up to 0.01 Å, which gained 0.01 eV, and the defect's structures were given the same moves beforehand. The valence-band top and the gap of 2.01 eV are DD-RSH-CAM's by our DFT code for the crystal's own cell, whose atoms were relaxed likewise, but on a k-mesh and with its symmetry kept. That narrowed the gap by 0.01 eV. DD-RSH-CAM's share of exact exchange falls from 100% at short range to 10% at long range, which is the inverse of the crystal's electronic permittivity, and is half way between at 0.4 Å.", "At each structure's end our DFT code searched for a lower electronic state, with the net spin free. The atoms were held in that search, so it can miss a state that is lower only once they have moved. For the states that count it found none more than 0.03 eV lower.", "At a charge of 0 the defect was also relaxed from the structure and spin that it has in HSE06, which gave no clearly lower state that it holds tightly.", "With r²SCAN, VASP also relaxed the states that are stable or nearly so in a larger supercell, of 96 atoms whose images lie 13.9 Å apart, and corrected them likewise. That changed their energies by +0.12 eV at +2, 0.00 eV at +1 and +0.04 eV at 0. In that cell they and the perfect crystal were last relaxed with four k-points in place of one, which by itself changed their energies by up to 0.10 eV. DD-RSH-CAM wasn't run in that cell, and its energies at those charges are given the same changes. Any other charge takes the change of the nearest one that was repeated.", "As the Fermi level rises through the gap, the defect's charge goes from +1 to 0. (+1/0) isn't settled: at a charge of 0, a further electron may well be held like the one before it, but this method can't show by how much. It isn't known whether the defect can turn negative.", "Counting from the valence-band top, the study from r²SCAN's energies, in HSE06's gap of 1.8 eV, has (+1/0) at 1.81 eV. That puts (+1/0) 0.03 eV below HSE06's conduction-band bottom.", "At a charge of +1, with five unpaired electrons and 83% of the atoms' spin on one Cr, it has 4 As at 2.56 Å, 4 Ga at 2.90 Å and 2 Al at 2.90 Å.", "In DD-RSH-CAM some of the charge is in a band at a charge of +4 and +3, so those are left out.", "The defect's own relaxation in DD-RSH-CAM gained 0.04 eV at +2, 0.01 eV at +1, 0.06 eV at 0, 0.09 eV at −1 and 0.13 eV at −2.", "Where Cr has a partly filled d or f shell, its levels are less sure, since its starting structures and spins come from semilocal functionals, and a hybrid too can misplace such a shell.", "These further numbers aren't settled. By DD-RSH-CAM's own states, at +4, +3, +2, +1, 0, −1 and −2, (+1/0) lies 0.08 eV inside the conduction band. The energy of so spread an electron depends on the cell. At its one k-point, the perfect crystal's lowest empty level lies 0.54 eV above the conduction-band bottom, and the electron gains up to 0.19 eV by exchange with itself."]}, "run_times": ["HSE06 single point, with a search for lower states, in our DFT code (48 atoms): 212 s on 8 vCPUs (AMD EPYC).", "HSE06 relaxation, with a search for lower states, in our DFT code, 9 runs (48 to 49 atoms): 198 to 4,614 s each on 8 vCPUs (AMD EPYC, Intel Xeon).", "HSE06 band edges of the host in our DFT code, 2 runs (4 atoms): 8 to 16 s each on 16 vCPUs (Intel Xeon).", "HSE06 relaxation of the host's own cell in our DFT code (4 atoms): 9 s on 8 vCPUs (AMD EPYC).", "DD-RSH-CAM single point, with a search for lower states, in our DFT code (48 atoms): 738 s on 8 vCPUs (Intel Xeon).", "DD-RSH-CAM relaxation, with a search for lower states, in our DFT code, 10 runs (48 to 49 atoms): 225 to 2,516 s each on 8 vCPUs (AMD EPYC, Intel Xeon).", "DD-RSH-CAM band edges of the host in our DFT code, 2 runs (4 atoms): 8 to 19 s each on 16 vCPUs (AMD EPYC, Intel Xeon).", "DD-RSH-CAM relaxation of the host's own cell in our DFT code (4 atoms): 11 s on 8 vCPUs (AMD EPYC).", "HSE06 single point of a reference in our DFT code (2 atoms): 29 s on 8 vCPUs (AMD EPYC).", "r²SCAN single point, with a search for lower states, in our DFT code, 3 runs (48 to 49 atoms): 104 to 161 s each on 8 vCPUs (AMD EPYC, Intel Xeon).", "r²SCAN single point of a reference in our DFT code (2 atoms): 8 s on 8 vCPUs (AMD EPYC)."]}